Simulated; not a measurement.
{"formula": "CaSc3Al8", "space_group": "R3m", "property": "Bader charges", "method": {"name": "r²SCAN, with Bader's analysis of the density", "program": "our DFT code", "known_error": "In our tests on over 100 crystals, our DFT code's and VASP's mean charges of an element differed by 0.01 e in the median, and by about 0.3 e at most, in perchlorates, where our DFT code's match a calculation with all the electrons."}, "notes": ["Sites are numbered by element in the order of the structure's list, and are given only where an element's atoms differ by 0.05 e or more.", "A Bader charge is not an oxidation state: in a salt it's usually smaller, and in an alloy it also counts how the atoms share the space.", "Our own script averages the atoms' charges, and gives any maximum of the density on a bond between two like atoms of a non-metal or metalloid to those atoms.", "Electrons between the atoms, as in an electride, count as an atom's unless the density has a maximum there."], "structure": {"cell": {"a": 5.415, "c": 26.525}, "sites": [["Ca", "3a", 0, 0, 0], ["Sc", "3a", 0, 0, 0.1264], ["Sc", "3a", 0, 0, 0.5001], ["Sc", "3a", 0, 0, 0.6237], ["Al", "3a", 0, 0, 0.3124], ["Al", "3a", 0, 0, 0.8126], ["Al", "9b", 0.1658, 0.8342, 0.398], ["Al", "9b", 0.168, 0.832, 0.894]], "relaxed_in": "r²SCAN", "starting_structure": "a calculated one from the Alexandria database"}, "values": {"mean_charges_e": {"Ca": 1.23, "Sc": 1.36, "Al": -0.66}, "charges_of_unlike_sites_e": {"Al1": -0.7, "Al2": -0.65, "Al3": -0.66, "Al4": -0.66}, "mean_basin_volumes_Å3": {"Ca": 13.5, "Sc": 13.3, "Al": 21.4}}, "ground_state": {"method": "r²SCAN", "program": "our DFT code", "energy_above_hull_meV_per_atom": 28, "magnetic_order": "none"}, "run_times": {"this_property": ["Our DFT code, r²SCAN single point with Bader charges (12 atoms, 500 k-points): 30 s on 4 vCPUs (AMD EPYC)."]}}